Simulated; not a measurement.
{"formula": "AcFeHfO5", "space_group": "C2/c", "property": "refractive index and optical absorption", "method": {"name": "r²SCAN+U by independent particles, moved to HSE06's gap, without excitons, local fields, phonons or spin–orbit coupling", "program": "dft", "known_error": "We have no test on magnets, and in our tests on 54 other crystals with direct gaps over 1.2 eV, it missed the refractive index measured below the gap by 3% on average."}, "notes": ["In a magnet one shift for all transitions is crude, and those within an ion's own shell, which colour many such crystals, are missing.", "The onsets share the error of HSE06's gap. In our tests on 44 magnetic insulators of 3d metals, HSE06 missed the measured gap, mostly an edge of absorption, by 0.7 eV on average, and was usually too wide.", "The remaining notes are on the crystal's structure and ground state.", "In our tests on oxides, the gap in r²SCAN with a U missed measured ones by 0.5 eV on average, and was about as often too wide as too narrow.", "r²SCAN+U can choose the wrong magnetic order, or give one to a crystal that really has none."], "values": {"refractive_index_at_long_wavelengths": 1.98, "electronic_permittivity": 3.91, "refractive_index_at_589_nm": 2.02, "refractive_index_at_589_nm_by_polarisation": {"at 30° from a": 1.97, "at 52° from c": 2.03, "along b": 2.06}, "birefringence_at_long_wavelengths": 0.075, "birefringence_at_589_nm": 0.084, "abbe_number": 32, "onset_of_direct_absorption_at_1_per_μm_eV": 4.51, "onset_above_band_gap_eV": 0.09, "onset_of_direct_absorption_at_10_per_μm_eV": 4.91, "direct_absorption_at_589_nm_per_μm": 0, "efficiency_of_an_ideal_solar_cell_0.5_μm_thick_by_direct_absorption_percent": 0.0}, "structure": {"cell": {"a": 6.981, "b": 9.565, "c": 7.558, "beta": 112.05}, "sites": [["Fe", "4e", 0, 0.3169, 0.25], ["Ac", "4e", 0, 0.6687, 0.25], ["Hf", "4a", 0, 0, 0], ["O", "4e", 0, 0.9251, 0.25], ["O", "8f", 0.1043, 0.2035, 0.1019], ["O", "8f", 0.1873, 0.4423, 0.4199]], "relaxed_in": "r²SCAN+U (U = 2.5 eV on Fe)", "starting_structure": "a calculated one from the Alexandria database"}, "ground_state": {"method": "r²SCAN+U", "program": "dft", "energy_above_hull_meV_per_atom": 55, "magnetic_order": "antiferromagnetic"}, "notes_on_the_results": {"notes": ["Every transition is moved up by 1.13 eV, which makes the least direct gap 4.43 eV, as in HSE06. That is also its band gap.", "The transition across r²SCAN+U's least direct gap is weak: its Kane energy 2|p|²/m is 0.03 eV, as a mean over polarisations. The first transition at that point whose mean Kane energy is 1 eV or more lies 1.84 eV higher.", "Some polarisation reaches 1 per μm at 4.48 eV, and at 4.58 eV all of them do, a spread of 0.11 eV. The first polarisation lies at 45° from c and the last at 15° from a, 82° apart.", "Up to 11 eV, the mean ε₂, smoothed by 0.1 eV, has peaks of 2.9 at 5.6 eV and 5.1 at 8.2 eV."]}, "run_times": {"this_property": ["HSE06 single point with band energies (32 atoms, 8 k-points, bands at 1 k-point, spin-polarised): 68 s on 32 vCPUs (Intel Xeon).", "r²SCAN+U single point with independent-particle optics, 2 runs (32 atoms, 90 k-points, spin-polarised): 39 s (1 k-point for the optics, 139 empty bands) and 1.9 h (187 empty bands, k·p interpolation between the k-points) on 16 vCPUs.", "Together these used 31 vCPU-hours."]}}